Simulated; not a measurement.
{"formula": "Ca3YZn4", "space_group": "P4/mmm", "property": "optical response and colour of a metal", "method": {"name": "r²SCAN", "program": "dft", "known_error": "In our tests on 21 metals, its reflectance near 633 nm missed the measured one by 4 percentage points in the median, but by 19 to 28 in copper, TiN and AuAl₂, and in an earlier test by 38 in VN."}, "notes": ["The spectrum is that of independent particles, without local fields or spin–orbit coupling. The free electrons' damping isn't calculated, but taken as 0.1 eV. The transitions between bands are smeared by 0.1 eV, and their lifetimes, which would smooth peaks and dips, are left out.", "A reflectance is a flat surface's at normal incidence, and the colour is that of its mirror reflection in daylight. They and ε are means over polarisations. The film is free-standing and has that mean ε, and the sunlight is AM1.5G. The sphere is far smaller than the wavelength, and a value for a range is a mean over photon energy. The dip is the lowest clear local minimum from 390 to 750 nm, and its place is only rough.", "The lowest plasmon is taken as the first energy at which ε₁ rises through zero with an ε₂ under 2, or under 5 if that zero is sharp. The strongest peak of energy loss can lie far higher. Over 8 eV ε₁ often grazes zero, so the plasmon can be many eV wide, and another zero could have counted. Its energy hasn't been tested against measurement."], "structure": {"cell": {"a": 3.632, "c": 14.506}, "sites": [["Ca", "1a", 0, 0, 0], ["Ca", "2g", 0, 0, 0.2531], ["Y", "1b", 0, 0, 0.5], ["Zn", "2h", 0.5, 0.5, 0.1247], ["Zn", "2h", 0.5, 0.5, 0.3849]], "relaxed_in": "r²SCAN", "starting_structure": "a calculated one from the Alexandria database"}, "values": {"unscreened_plasma_energy_of_free_electrons_eV": 4.8, "least_unscreened_plasma_energy_over_polarisations_eV": 3.75, "polarisation_of_plasmon_and_onset": "across c", "lowest_plasmon_eV": 11.96, "interband_onset_eV": null, "reflectance_percent": {"450 nm": 54, "550 nm": 47, "633 nm": 52, "650 nm": 54}, "permittivity_at_633_nm": {"ε1": -3.8, "ε2": 9.3}, "dip_in_reflectance": {"wavelength_nm": 580, "reflectance_percent": 45}, "interband_ε2": {"0.5 eV": 69, "0.75 eV": 36, "1 eV": 15, "1.25 eV": 11, "1.5 eV": 9.2, "2 eV": 8.9, "3 eV": 7.9, "5 eV": 4.4}, "plasmonic_quality_−ε1/ε2_at_633_nm": 0.41, "colour_CIELAB": {"L*": 75, "a*": 2, "b*": -6, "C*": 6}, "sunlight_absorbed_by_an_opaque_piece_percent": 36, "daylight_through_a_10_nm_film_percent": 37, "width_of_hyperbolic_range_eV": 0.0, "absorption_of_a_small_sphere_in_water_um2_per_um3": {"400 to 700 nm": 26, "700 to 1350 nm": 7.9}, "mean_interband_ε2_from_800_to_2500_nm": 25}, "ground_state": {"method": "r²SCAN", "program": "dft", "energy_above_hull_meV_per_atom": 25, "magnetic_order": "none"}, "notes_on_the_results": {"notes": ["The free electrons' plasma energy is 4.80 eV (5.2 across c and 3.7 along c). The plasmon is given for light polarised across c, where the crystal conducts best. With the transitions between bands, the lowest plasmon lies at 11.96 eV, where that polarisation's ε₁ rises through zero and ε₂, with the free electrons' part, is 0.25.", "Up to 8 eV, the mean ε₂ of the transitions between bands has a local peak of 12 at 2.4 eV. For light polarised across c, the ε₂ of the transitions between bands is already over 1 at 0.3 eV, the lowest energy that is looked at, so no onset is given. A clear window, in which it stays under 1 just above the plasmon, is looked for only where the plasmon lies under 5 eV.", "Between 0.5 and 5 eV, a small sphere of it in water absorbs with its most prominent peak at 2.01 eV, where its cross-section for each volume is 24 μm² per μm³ and ε is −2.9 + 7.9i. By 5 eV that cross-section has risen further, to 120. The sphere's plasmon needs ε₁ near −3.5 and a small ε₂."]}, "run_times": {"this_property": ["r²SCAN single point with independent-particle optics (8 atoms, 288 k-points, 123 bands, k·p interpolation between the k-points): 76 s on 4 vCPUs (AMD EPYC)."]}}